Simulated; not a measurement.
{"formula": "Bi2MnTe4", "space_group": "R-3m", "property": "the elastic constants, and the bulk, shear and Young's moduli", "method": {"name": "small strains, starting from the crystal as relaxed in LDA", "program": "our DFT code", "run_in": "LDA", "as_run": ["Our DFT code strained the relaxed crystal, in LDA."], "in_general": "The cell is strained slightly along each independent direction, its atoms are relaxed, and the elastic constants are read from the stresses, in the ground state's own method and magnetic order. The moduli are Hill's means for a dense polycrystal at 0 K. They say how a perfect crystal gives at first, and nothing of when it yields or breaks. Our DFT code, VASP or ABINIT gives the forces and stresses, and our own scripts fit the constants to them. Outside our DFT code they also relax the atoms, and they correct VASP's stress for its cutoff.", "caveats": ["The ground state's runs didn't search the filling of the open d or f shell, so a state of lower energy, perhaps with a gap, may have been missed."]}, "notes": ["Our DFT code strained the relaxed crystal, in LDA."], "structure": {"cell": {"a": 4.228, "c": 39.828}, "sites": [["Bi", "6c", 0, 0, 0.4227], ["Mn", "3a", 0, 0, 0], ["Te", "6c", 0, 0, 0.1337], ["Te", "6c", 0, 0, 0.2975]], "relaxed_in": "LDA", "starting_structure": "a measured one from the Crystallography Open Database"}, "values": {"bulk_modulus_in_GPa": 42, "shear_modulus_in_GPa": 23, "Young's_modulus_in_GPa": 59}, "notes_on_the_results": {"notes": ["Elastic constants in GPa (atoms relaxed under strains of about 1%, x along a and y in the plane of a and b, averaged over magnetic domains): C₁₁ = 75.9, C₁₂ = 25.0, C₁₃ = 31.2, C₃₃ = 55.9, C₄₄ = 32.6, C₁₄ = 12.9.", "A polycrystal, by Hill's mean: bulk modulus 42.2 GPa, shear modulus 23.4 GPa, Young's modulus 59.2 GPa, Poisson's ratio 0.27."]}, "run_times": {"this_calculation": ["Our DFT code, LDA relaxation in a fixed cell for the elastic constants, 5 runs (14 atoms, 726 k-points, spin-polarised): from 2.4 min (3 steps) to 6.1 min (6 steps) on 16 vCPUs, summing to 20 min.", "Our DFT code, LDA relaxation in a fixed cell for the elastic constants, 4 runs (14 atoms, 726 k-points, spin-polarised): from 6.6 min (7 steps) to 12 min (6 steps) on 32 vCPUs (AMD EPYC), summing to 37 min.", "Our DFT code, LDA single point for the elastic constants (14 atoms, 726 k-points, spin-polarised): 55 s on 16 vCPUs (AMD EPYC).", "Together these used 26 vCPU-hours."]}}